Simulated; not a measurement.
{"formula": "Ce2AmO6", "space_group": "P-3m1", "property": "electric field gradients and quadrupole couplings", "method": {"name": "r²SCAN", "program": "dft", "known_error": "In our tests on 74 crystals, none a known magnet or with a U, 83 quadrupole couplings lay typically 10% from the measured ones, but small ones can be far off, and in four salts with nearly degenerate d orbitals Fe's Mössbauer splittings were mostly 1.6 to 3 times too large."}, "notes": ["The gradients are for atoms at rest. Vzz is the tensor's principal value of largest size. A coupling is the size of eQVzz/h, for the isotope's tabulated quadrupole moment Q (Stone, IAEA, INDC(NDS)-0833, 2021). A site's number counts its element's sites in the structure's order.", "Spin–orbit coupling is left out, which can move the gradients at and beside Ce and Am. In our tests it moved some heavy elements' by next to nothing, and Bi's in Bi₂Se₃ by over half.", "The gradients are those of the magnetic state, whose order, uneven filling of the orbitals or slight distortion can give a site a gradient or an asymmetry that the structure's symmetry forbids. Where it makes a site's atoms differ, the largest is given. An NQR line leaves out the hyperfine field of that order, which would split it.", "The remaining notes are on the crystal's structure and ground state.", "Nearly all the compounds of Am from which the hull is built are copies of like elements' compounds, so a missing competing phase is likelier than usual.", "r²SCAN leaves the 4f electron of trivalent Ce at the Fermi level, which can make an insulator a metal. A partly filled 4f shell has several states in r²SCAN, and a calculation can end in one that is up to 0.1 eV per atom above the lowest.", "A partly filled 5f shell has several states in r²SCAN, and a calculation can end in one that is up to 0.1 eV per atom above the lowest, with another gap and another ranking of the magnetic orders. In our tests against measurement, r²SCAN bound trivalent americium too weakly, by about 0.8 eV for each Am atom, and tetravalent by 0.4. So it can make americium divalent where it really isn't.", "The ground state's moments on americium are the spins alone, without the orbital moments that spin–orbit coupling brings. In trivalent americium, the usual kind, the orbital moment cancels the spin, so americium may really have no moment.", "r²SCAN can give a metal moments that are too large, or that the real one lacks, and can choose the wrong order."], "caution": "The crystal's structure or ground state is in some doubt; see the notes after the results.", "values": {"sites": {"Ce": {"Vzz_1e21_V_per_m2": null}, "Am": {"Vzz_1e21_V_per_m2": null}, "O1": {"Vzz_1e21_V_per_m2": 0.24, "asymmetry": 0.0, "Vzz_axis": "along c (towards a neighbouring Am)", "isotope": "17O", "quadrupole_coupling_size_MHz": 0.152, "highest_NQR_line_MHz": 0.045}, "O2": {"Vzz_1e21_V_per_m2": -2.29, "asymmetry": 0.0, "Vzz_axis": "along c (towards a neighbouring Ce)", "isotope": "17O", "quadrupole_coupling_size_MHz": 1.42, "highest_NQR_line_MHz": 0.425}, "O3": {"Vzz_1e21_V_per_m2": 0.01}}}, "structure": {"cell": {"a": 3.807, "c": 9.512}, "sites": [["Ce", "2d", "1/3", "2/3", 0.3332], ["Am", "1a", 0, 0, 0], ["O", "2c", 0, 0, 0.2489], ["O", "2d", "1/3", "2/3", 0.0802], ["O", "2d", "1/3", "2/3", 0.5831]], "relaxed_in": "r²SCAN", "starting_structure": "a guess, made by putting other elements into another crystal's structure, with its cell estimated from like compounds, by learned potentials and a fit to DFT's volumes"}, "ground_state": {"method": "r²SCAN", "program": "dft", "energy_above_hull_meV_per_atom": 11, "magnetic_order": "ferromagnetic", "kind_of_order_is_decided_in_this_method": false}, "notes_on_the_results": {"notes": ["In 10²¹ V/m², Vzz comes out as +3.51 (asymmetry 0.00) at Ce and −1.21 (asymmetry 0.00) at Am. That isn't given as a value, since the f shell may be partly filled, and this calculation can't be relied on for which of its orbitals are filled.", "By Löwdin's projections, O1's p orbital along the axis of Vzz holds 1.61 electrons, and the two across it 1.60 each on average; O2's p orbital along the axis of Vzz holds 1.63 electrons, and the two across it 1.58 each on average; O3's p orbital along the axis of Vzz holds 1.60 electrons, and the two across it 1.60 each on average. These counts move charge from anions to cations, so they compare only between sites with like neighbours, and to about 0.03 electron. In our tests an imbalance of under 0.2 electron followed the gradient poorly.", "At O3 the asymmetry comes out as 0.00, with Vzz along c (towards a neighbouring Ce), and 17O's coupling and highest NQR line as 0.0034 and 0.001 MHz. Only Vzz is given as a value, and it shows only that the gradient is near zero, since in a metal so small a one may be mostly the k-mesh's noise.", "The remaining notes are on the crystal's structure and ground state.", "The magnetic order is undecided, since the lowest states are too close to rank with confidence.", "r²SCAN puts the filled 5f levels of americium too high and the empty ones too low, which can close a gap, and then makes its magnetic order unreliable. Such salts are usually insulators, so the real crystal may well have a gap."]}, "run_times": {"this_property": ["r²SCAN single point with electric field gradients, 2 runs (9 atoms, spin-polarised): 91 s (2,023 k-points) and 2.0 min (3,888 k-points) on 16 vCPUs (Intel Xeon).", "r²SCAN single point (9 atoms, 1,152 k-points, spin-polarised): 39 s on 16 vCPUs (Intel Xeon).", "Together these used 67 vCPU-minutes."]}}